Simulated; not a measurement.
{"material": "amorphous Sn₀.₆Si₀.₄O₂ on 4H-SiC", "family": "amorphous insulators on GaN and silicon carbide", "design": {"channel": "4H-SiC", "host": "Sn", "guest": "Si", "share": 0.4, "nitrogen": 0}, "what": "one periodic stack of amorphous Sn₀.₆Si₀.₄O₂ and 4H-SiC(0001), with two interfaces", "formula": "Sn21C120H24O82Si134", "method": "Quenched from the melt with the learned potential PET-MAD, and partly relaxed in r²SCAN with the channel's inner planes held. The barriers use this stack's line-up, HSE06 edges for the channel, and dielectric-dependent PBE0 edges for the vibrating glass. The channel is two mirrored halves, whose backs are capped with hydrogen and face each other across a gap.", "check_against_measurements": {"summary": "Barriers for holes were compared with 18 photoemission values from three groups, mostly of simple oxides on GaN. A change of insulator within one group's values was 0.63 eV off, against 1.03 eV for predicting no change, but among the metal oxides alone it was hardly better than predicting no change. Barriers for electrons failed the same check (1.6 eV off, no better than no change), and oxynitrides, the interface's own dipole and the other properties are unchecked.", "properties": {"barrier for holes": {"bar": "missed, with an error in a change of 0.63 eV, where 0.5 was allowed and predicting no change gives 1.03", "least_change_taken_as_resolved": "0.65 eV"}}, "failed": {"barrier for electrons": "an error in a change of 1.63 eV, against a bar of 0.50 and 1.60 for predicting no change"}}, "known_limit": "Against 12 measured cases on GaN and SiC, ten of this method's conduction edges were within about 0.8 eV, as often high as low. MgO's was about 3 eV too low, and that of an oxide of Al and Ti 1.5 eV too high. So a change in the barrier for electrons between insulators was no better than predicting none.", "caveats": ["By our own rule, a cell is partly crystallised if its cations' strongest Bragg peak is over half a perfect crystal's. Glassy ones have 0.15 to 0.4 of it, and some lie between.", "The hybrid's gaps of these glasses can miss those of real films by about 2 eV either way. Silica's is 9.9 eV against a measured 8.9 (Afanas'ev and Stesmans, 2000), and MgO's barriers on GaN are 2.3 eV for holes and 0.1 for electrons, against a measured 1.2 and 2.8 (Supardan and colleagues, 2019)."], "quench_ps": 13.8, "partly_crystallised": false, "strongest_bragg_peak_of_the_cations": 0.248, "barriers_ev": {"electrons": null, "holes": null}, "r2scan_gap_at_one_k_point_ev": 0.009, "largest_force_left_ev_angstrom": 0.122, "structure_from_learned_potential": {"lattice_angstrom": [[9.228, 5.328, 0.0], [-9.228, 5.328, 0.0], [0.0, 0.0, 46.42]], "sites_fractional": [["Si", 0.0052, 0.5064, 0.5912], ["Si", 0.1694, 0.8354, 0.5907], ["Si", 0.9964, 0.0014, 0.5922], ["Si", 0.1697, 0.3394, 0.5898], ["Si", 0.3332, 0.6709, 0.5892], ["Si", 0.3334, 0.1708, 0.5915], ["Si", 0.498, 0.5013, 0.5898], ["Si", 0.6647, 0.8345, 0.5899], ["Si", 0.5015, 0.0082, 0.5926], ["Si", 0.668, 0.3338, 0.5895], ["Si", 0.8281, 0.6634, 0.5907], ["Si", 0.8395, 0.1688, 0.5926], ["C", 0.1679, 0.67, 0.5756], ["C", 0.3335, 0.0043, 0.5775], ["C", 0.1655, 0.1678, 0.5776], ["C", 0.335, 0.5053, 0.5757], ["C", 0.4992, 0.8387, 0.5772], ["C", 0.4997, 0.3352, 0.5766], ["C", 0.6651, 0.6674, 0.5762], ["C", 0.8328, 0.0011, 0.577], ["C", 0.6712, 0.1676, 0.5774], ["C", 0.8362, 0.5018, 0.577], ["C", 0.9991, 0.8343, 0.5787], ["C", 0.001, 0.3373, 0.5774], ["Si", 0.1668, 0.667, 0.5358], ["Si", 0.3335, 0.0009, 0.5368], ["Si", 0.1663, 0.1664, 0.5367], ["Si", 0.3336, 0.501, 0.5358], ["Si", 0.4998, 0.8348, 0.5365], ["Si", 0.4995, 0.3334, 0.5363], ["Si", 0.6663, 0.6666, 0.5361], ["Si", 0.8333, 0.0005, 0.5366], ["Si", 0.6677, 0.1662, 0.5368], ["Si", 0.8342, 0.5003, 0.5364], ["Si", 0.9998, 0.8337, 0.537], ["Si", 0.9995, 0.3339, 0.5367], ["C", 0.1667, 0.5, 0.5227], ["C", 0.3333, 0.8333, 0.5227], ["C", 0.1667, 1.0, 0.5227], ["C", 0.3333, 0.3333, 0.5227], ["C", 0.5, 0.6667, 0.5227], ["C", 0.5, 0.1667, 0.5227], ["C", 0.6667, 0.5, 0.5227], ["C", 0.8333, 0.8333, 0.5227], ["C", 0.6667, 1.0, 0.5227], ["C", 0.8333, 0.3333, 0.5227], ["C", 0.0, 0.6667, 0.5227], ["C", 0.0, 0.1667, 0.5227], ["Si", 0.1667, 0.5, 0.4819], ["Si", 0.3333, 0.8333, 0.4819], ["Si", 0.1667, 1.0, 0.4819], ["Si", 0.3333, 0.3333, 0.4819], ["Si", 0.5, 0.6667, 0.4819], ["Si", 0.5, 0.1667, 0.4819], ["Si", 0.6667, 0.5, 0.4819], ["Si", 0.8333, 0.8333, 0.4819], ["Si", 0.6667, 1.0, 0.4819], ["Si", 0.8333, 0.3333, 0.4819], ["Si", 0.0, 0.6667, 0.4819], ["Si", 0.0, 0.1667, 0.4819], ["C", 0.1667, 0.6667, 0.4683], ["C", 0.3333, 0.0, 0.4683], ["C", 0.1667, 0.1667, 0.4683], ["C", 0.3333, 0.5, 0.4683], ["C", 0.5, 0.8333, 0.4683], ["C", 0.5, 0.3333, 0.4683], ["C", 0.6667, 0.6667, 0.4683], ["C", 0.8333, 0.0, 0.4683], ["C", 0.6667, 0.1667, 0.4683], ["C", 0.8333, 0.5, 0.4683], ["C", 0.0, 0.8333, 0.4683], ["C", 0.0, 0.3333, 0.4683], ["Si", 0.1667, 0.6667, 0.4276], ["Si", 0.3333, 0.0, 0.4276], ["Si", 0.1667, 0.1667, 0.4276], ["Si", 0.3333, 0.5, 0.4276], ["Si", 0.5, 0.8333, 0.4276], ["Si", 0.5, 0.3333, 0.4276], ["Si", 0.6667, 0.6667, 0.4276], ["Si", 0.8333, 0.0, 0.4276], ["Si", 0.6667, 0.1667, 0.4276], ["Si", 0.8333, 0.5, 0.4276], ["Si", 0.0, 0.8333, 0.4276], ["Si", 0.0, 0.3333, 0.4276], ["C", 1.0, 0.5, 0.4142], ["C", 0.1667, 0.8333, 0.4142], ["C", 0.0, 0.0, 0.4142], ["C", 0.1667, 0.3333, 0.4142], ["C", 0.3333, 0.6667, 0.4142], ["C", 0.3333, 0.1667, 0.4142], ["C", 0.5, 0.5, 0.4142], ["C", 0.6667, 0.8333, 0.4142], ["C", 0.5, 1.0, 0.4142], ["C", 0.6667, 0.3333, 0.4142], ["C", 0.8333, 0.6667, 0.4142], ["C", 0.8333, 0.1667, 0.4142], ["Si", 1.0, 0.5, 0.3734], ["Si", 0.1667, 0.8333, 0.3734], ["Si", 0.0, 0.0, 0.3734], ["Si", 0.1667, 0.3333, 0.3734], ["Si", 0.3333, 0.6667, 0.3734], ["Si", 0.3333, 0.1667, 0.3734], ["Si", 0.5, 0.5, 0.3734], ["Si", 0.6667, 0.8333, 0.3734], ["Si", 0.5, 1.0, 0.3734], ["Si", 0.6667, 0.3333, 0.3734], ["Si", 0.8333, 0.6667, 0.3734], ["Si", 0.8333, 0.1667, 0.3734], ["C", 0.1667, 0.6667, 0.3598], ["C", 0.3333, 0.0, 0.3598], ["C", 0.1667, 0.1667, 0.3598], ["C", 0.3333, 0.5, 0.3598], ["C", 0.5, 0.8333, 0.3598], ["C", 0.5, 0.3333, 0.3598], ["C", 0.6667, 0.6667, 0.3598], ["C", 0.8333, 0.0, 0.3598], ["C", 0.6667, 0.1667, 0.3598], ["C", 0.8333, 0.5, 0.3598], ["C", 0.0, 0.8333, 0.3598], ["C", 0.0, 0.3333, 0.3598], ["H", 0.1667, 0.6667, 0.3368], ["H", 0.3333, 0.0, 0.3368], ["H", 0.1667, 0.1667, 0.3368], ["H", 0.3333, 0.5, 0.3368], ["H", 0.5, 0.8333, 0.3368], ["H", 0.5, 0.3333, 0.3368], ["H", 0.6667, 0.6667, 0.3368], ["H", 0.8333, 0.0, 0.3368], ["H", 0.6667, 0.1667, 0.3368], ["H", 0.8333, 0.5, 0.3368], ["H", 0.0, 0.8333, 0.3368], ["H", 0.0, 0.3333, 0.3368], ["Si", 0.9968, 0.5008, 0.0013], ["Si", 0.1671, 0.8338, 0.9979], ["Si", 0.0007, 0.0071, 0.998], ["Si", 0.1658, 0.3374, 0.0007], ["Si", 0.336, 0.6702, 0.0009], ["Si", 0.339, 0.172, 0.9984], ["Si", 0.4987, 0.5, 0.0001], ["Si", 0.6639, 0.8364, 0.9987], ["Si", 0.4999, 0.0006, 0.9985], ["Si", 0.6674, 0.3355, 0.0021], ["Si", 0.831, 0.6714, 0.9987], ["Si", 0.8323, 0.1693, 0.0003], ["C", 0.1661, 0.6679, 0.0138], ["C", 0.3334, 0.0014, 0.0123], ["C", 0.169, 0.1696, 0.0127], ["C", 0.3342, 0.5027, 0.0144], ["C", 0.5004, 0.837, 0.0139], ["C", 0.5013, 0.3357, 0.0146], ["C", 0.6653, 0.6702, 0.0131], ["C", 0.8328, 0.0018, 0.0131], ["C", 0.6649, 0.1668, 0.0141], ["C", 0.8329, 0.5053, 0.014], ["C", 0.0005, 0.8375, 0.0119], ["C", 0.9974, 0.3345, 0.0148], ["Si", 0.1667, 0.6671, 0.054], ["Si", 0.3333, 0.0001, 0.0532], ["Si", 0.1671, 0.1667, 0.0534], ["Si", 0.3336, 0.5004, 0.0543], ["Si", 0.5003, 0.8342, 0.054], ["Si", 0.4997, 0.3334, 0.0544], ["Si", 0.6665, 0.6675, 0.0536], ["Si", 0.8334, 0.0, 0.0536], ["Si", 0.6659, 0.1661, 0.0542], ["Si", 0.8334, 0.5015, 0.0543], ["Si", 0.0003, 0.8344, 0.0531], ["Si", 0.9995, 0.3333, 0.0545], ["C", 0.1667, 0.5, 0.0677], ["C", 0.3333, 0.8333, 0.0677], ["C", 0.1667, 1.0, 0.0677], ["C", 0.3333, 0.3333, 0.0677], ["C", 0.5, 0.6667, 0.0677], ["C", 0.5, 0.1667, 0.0677], ["C", 0.6667, 0.5, 0.0677], ["C", 0.8333, 0.8333, 0.0677], ["C", 0.6667, 1.0, 0.0677], ["C", 0.8333, 0.3333, 0.0677], ["C", 0.0, 0.6667, 0.0677], ["C", 0.0, 0.1667, 0.0677], ["Si", 0.1667, 0.5, 0.1085], ["Si", 0.3333, 0.8333, 0.1085], ["Si", 0.1667, 1.0, 0.1085], ["Si", 0.3333, 0.3333, 0.1085], ["Si", 0.5, 0.6667, 0.1085], ["Si", 0.5, 0.1667, 0.1085], ["Si", 0.6667, 0.5, 0.1085], ["Si", 0.8333, 0.8333, 0.1085], ["Si", 0.6667, 1.0, 0.1085], ["Si", 0.8333, 0.3333, 0.1085], ["Si", 0.0, 0.6667, 0.1085], ["Si", 0.0, 0.1667, 0.1085], ["C", 0.1667, 0.6667, 0.1221], ["C", 0.3333, 0.0, 0.1221], ["C", 0.1667, 0.1667, 0.1221], ["C", 0.3333, 0.5, 0.1221], ["C", 0.5, 0.8333, 0.1221], ["C", 0.5, 0.3333, 0.1221], ["C", 0.6667, 0.6667, 0.1221], ["C", 0.8333, 0.0, 0.1221], ["C", 0.6667, 0.1667, 0.1221], ["C", 0.8333, 0.5, 0.1221], ["C", 0.0, 0.8333, 0.1221], ["C", 0.0, 0.3333, 0.1221], ["Si", 0.1667, 0.6667, 0.1627], ["Si", 0.3333, 0.0, 0.1627], ["Si", 0.1667, 0.1667, 0.1627], ["Si", 0.3333, 0.5, 0.1627], ["Si", 0.5, 0.8333, 0.1627], ["Si", 0.5, 0.3333, 0.1627], ["Si", 0.6667, 0.6667, 0.1627], ["Si", 0.8333, 0.0, 0.1627], ["Si", 0.6667, 0.1667, 0.1627], ["Si", 0.8333, 0.5, 0.1627], ["Si", 0.0, 0.8333, 0.1627], ["Si", 0.0, 0.3333, 0.1627], ["C", 1.0, 0.5, 0.1762], ["C", 0.1667, 0.8333, 0.1762], ["C", 0.0, 0.0, 0.1762], ["C", 0.1667, 0.3333, 0.1762], ["C", 0.3333, 0.6667, 0.1762], ["C", 0.3333, 0.1667, 0.1762], ["C", 0.5, 0.5, 0.1762], ["C", 0.6667, 0.8333, 0.1762], ["C", 0.5, 1.0, 0.1762], ["C", 0.6667, 0.3333, 0.1762], ["C", 0.8333, 0.6667, 0.1762], ["C", 0.8333, 0.1667, 0.1762], ["Si", 1.0, 0.5, 0.217], ["Si", 0.1667, 0.8333, 0.217], ["Si", 0.0, 0.0, 0.217], ["Si", 0.1667, 0.3333, 0.217], ["Si", 0.3333, 0.6667, 0.217], ["Si", 0.3333, 0.1667, 0.217], ["Si", 0.5, 0.5, 0.217], ["Si", 0.6667, 0.8333, 0.217], ["Si", 0.5, 1.0, 0.217], ["Si", 0.6667, 0.3333, 0.217], ["Si", 0.8333, 0.6667, 0.217], ["Si", 0.8333, 0.1667, 0.217], ["C", 0.1667, 0.6667, 0.2305], ["C", 0.3333, 0.0, 0.2305], ["C", 0.1667, 0.1667, 0.2305], ["C", 0.3333, 0.5, 0.2305], ["C", 0.5, 0.8333, 0.2305], ["C", 0.5, 0.3333, 0.2305], ["C", 0.6667, 0.6667, 0.2305], ["C", 0.8333, 0.0, 0.2305], ["C", 0.6667, 0.1667, 0.2305], ["C", 0.8333, 0.5, 0.2305], ["C", 0.0, 0.8333, 0.2305], ["C", 0.0, 0.3333, 0.2305], ["H", 0.1667, 0.6667, 0.2536], ["H", 0.3333, 0.0, 0.2536], ["H", 0.1667, 0.1667, 0.2536], ["H", 0.3333, 0.5, 0.2536], ["H", 0.5, 0.8333, 0.2536], ["H", 0.5, 0.3333, 0.2536], ["H", 0.6667, 0.6667, 0.2536], ["H", 0.8333, 0.0, 0.2536], ["H", 0.6667, 0.1667, 0.2536], ["H", 0.8333, 0.5, 0.2536], ["H", 0.0, 0.8333, 0.2536], ["H", 0.0, 0.3333, 0.2536], ["O", 0.2518, 0.4399, 0.9151], ["O", 0.3563, 0.5167, 0.6756], ["O", 0.6884, 0.5119, 0.7756], ["Sn", 0.1459, 0.5276, 0.7849], ["Si", 0.3601, 0.1186, 0.8861], ["Sn", 0.155, 0.8227, 0.9206], ["O", 0.9467, 0.7462, 0.7955], ["O", 0.6677, 0.6431, 0.6733], ["Sn", 0.4067, 0.8675, 0.7612], ["O", 0.0355, 0.5356, 0.6262], ["O", 0.2666, 0.7443, 0.797], ["O", 0.4759, 0.3951, 0.8113], ["Si", 0.4355, 0.1817, 0.7514], ["Si", 0.8824, 0.4442, 0.8364], ["O", 0.8357, 0.3411, 0.865], ["O", 0.3405, 0.6748, 0.9659], ["O", 0.5568, 0.2828, 0.7287], ["Sn", 0.2571, 0.2941, 0.7877], ["O", 0.7942, 0.1195, 0.7309], ["O", 0.363, 0.1863, 0.9641], ["O", 0.1539, 0.1274, 0.8129], ["O", 0.4042, 0.2716, 0.9037], ["O", 0.511, 0.7983, 0.6806], ["O", 0.6551, 0.8383, 0.9639], ["Sn", 0.2829, 0.3165, 0.655], ["O", 0.8123, 0.0016, 0.6731], ["O", 0.9436, 0.6807, 0.9148], ["Si", 0.9948, 0.0092, 0.9283], ["Si", 0.1472, 0.0128, 0.8364], ["Si", 0.5919, 0.94, 0.8169], ["O", 0.9507, 0.7051, 0.6702], ["O", 0.9842, 0.005, 0.6272], ["O", 0.0139, 0.4429, 0.7039], ["O", 0.229, 0.9248, 0.827], ["O", 0.1581, 0.3491, 0.9667], ["O", 0.6638, 0.323, 0.9132], ["Sn", 0.5518, 0.8883, 0.9344], ["Sn", 0.5329, 0.2012, 0.6527], ["Si", 0.9371, 0.0955, 0.65], ["O", 0.0771, 0.7413, 0.7385], ["O", 0.6742, 0.3379, 0.9669], ["O", 0.9983, 0.0262, 0.9635], ["Sn", 0.0212, 0.6335, 0.7015], ["O", 0.8095, 0.5727, 0.7211], ["Si", 0.6107, 0.376, 0.7968], ["O", 0.1292, 0.9926, 0.9194], ["O", 0.9878, 0.3665, 0.9183], ["O", 0.9806, 0.8871, 0.843], ["O", 0.9882, 0.494, 0.9662], ["O", 0.1984, 0.6616, 0.914], ["O", 0.082, 0.1928, 0.6695], ["O", 0.3634, 0.0099, 0.7454], ["O", 0.18, 0.3549, 0.624], ["Sn", 0.4167, 0.6509, 0.7136], ["O", 0.4346, 0.2959, 0.6769], ["O", 0.5855, 0.1224, 0.6852], ["O", 0.1014, 0.3327, 0.7655], ["Sn", 0.5158, 0.5986, 0.8215], ["O", 0.5009, 0.1664, 0.8646], ["O", 0.5407, 0.8602, 0.7312], ["O", 0.1309, 0.3866, 0.8687], ["O", 0.8006, 0.6414, 0.6248], ["O", 0.2898, 0.6509, 0.7473], ["Sn", 0.7913, 0.2804, 0.9362], ["O", 0.3081, 0.2252, 0.7537], ["Sn", 0.8904, 0.6262, 0.7606], ["O", 0.5063, 0.9991, 0.9633], ["Sn", 0.6107, 0.4588, 0.876], ["Si", 0.285, 0.8117, 0.8306], ["O", 0.8669, 0.1682, 0.6274], ["O", 0.6883, 0.0817, 0.9108], ["O", 0.6697, 0.3336, 0.6237], ["O", 0.3438, 0.974, 0.9021], ["Sn", 0.5204, 0.6722, 0.6502], ["Sn", 0.5996, 0.4545, 0.7059], ["O", 0.0149, 0.1469, 0.9092], ["O", 0.7177, 0.4397, 0.6719], ["O", 0.6556, 0.8276, 0.6245], ["O", 0.4487, 0.5608, 0.8616], ["Si", 0.8139, 0.6958, 0.9291], ["O", 0.4821, 0.4992, 0.6251], ["O", 0.2275, 0.0978, 0.8656], ["O", 0.7257, 0.3734, 0.819], ["O", 0.655, 0.5654, 0.9182], ["O", 0.1681, 0.822, 0.9637], ["O", 0.3411, 0.1841, 0.627], ["O", 0.8248, 0.168, 0.9655], ["O", 0.4832, 0.7639, 0.9017], ["Sn", 0.67, 0.1431, 0.8697], ["O", 0.9522, 0.4695, 0.7637], ["O", 0.0132, 0.4503, 0.8184], ["O", 0.4959, 0.4895, 0.9656], ["O", 0.3241, 0.675, 0.6256], ["O", 0.1799, 0.819, 0.6255], ["Si", 0.889, 0.7261, 0.8284], ["O", 0.8231, 0.6761, 0.9641], ["Sn", 0.3019, 0.5993, 0.8811], ["Sn", 0.944, 0.3142, 0.7365], ["Si", 0.1781, 0.6786, 0.6406], ["O", 0.2178, 0.6861, 0.8542], ["O", 0.3091, 0.4958, 0.801], ["Si", 0.7878, 0.6054, 0.6589], ["O", 0.5035, 0.5413, 0.7288], ["O", 0.7177, 0.659, 0.8338], ["O", 0.5648, 0.0002, 0.7872], ["O", 0.1951, 0.6876, 0.6747], ["O", 0.5, 0.0265, 0.627], ["O", 0.8416, 0.8591, 0.9217], ["O", 0.7224, 0.0541, 0.8379], ["Si", 0.0909, 0.3159, 0.8999], ["Sn", 0.519, 0.3513, 0.9402], ["O", 0.5161, 0.2185, 0.7828], ["Sn", 0.1662, 0.5163, 0.945], ["Sn", 0.6624, 0.0015, 0.698], ["O", 0.9216, 0.6091, 0.8452], ["O", 0.4556, 0.8988, 0.8386], ["O", 0.5866, 0.7922, 0.8066]]}, "structure_after_r2scan": {"lattice_angstrom": [[9.228, 5.328, 0.0], [-9.228, 5.328, 0.0], [0.0, 0.0, 46.42]], "sites_fractional": [["Si", 0.0046, 0.5029, 0.5908], ["Si", 0.1691, 0.832, 0.5908], ["Si", 0.9969, 0.9986, 0.5918], ["Si", 0.17, 0.3363, 0.5899], ["Si", 0.3331, 0.6676, 0.589], ["Si", 0.3331, 0.1674, 0.591], ["Si", 0.4981, 0.4978, 0.5896], ["Si", 0.6645, 0.8315, 0.5898], ["Si", 0.5011, 0.0042, 0.592], ["Si", 0.6678, 0.3308, 0.5895], ["Si", 0.8285, 0.6609, 0.5911], ["Si", 0.8398, 0.1659, 0.5925], ["C", 0.1674, 0.6669, 0.5755], ["C", 0.3324, 0.0006, 0.5773], ["C", 0.1649, 0.1647, 0.5774], ["C", 0.3345, 0.502, 0.5758], ["C", 0.4986, 0.8353, 0.577], ["C", 0.4993, 0.3318, 0.5765], ["C", 0.6653, 0.6644, 0.5764], ["C", 0.832, 0.9979, 0.5769], ["C", 0.6708, 0.1644, 0.5773], ["C", 0.8351, 0.4987, 0.577], ["C", 0.9987, 0.8311, 0.5788], ["C", 0.0006, 0.334, 0.5774], ["Si", 0.1671, 0.6669, 0.5358], ["Si", 0.3335, 0.0005, 0.5367], ["Si", 0.1666, 0.1662, 0.5366], ["Si", 0.3338, 0.5009, 0.5358], ["Si", 0.5, 0.8344, 0.5364], ["Si", 0.4999, 0.3333, 0.5362], ["Si", 0.6667, 0.6664, 0.5362], ["Si", 0.8334, 0.0002, 0.5365], ["Si", 0.6682, 0.1661, 0.5367], ["Si", 0.8343, 0.5001, 0.5365], ["Si", 1.0, 0.8333, 0.5371], ["Si", 0.9999, 0.3337, 0.5367], ["C", 0.1667, 0.5, 0.5227], ["C", 0.3333, 0.8333, 0.5227], ["C", 0.1667, 1.0, 0.5227], ["C", 0.3333, 0.3333, 0.5227], ["C", 0.5, 0.6667, 0.5227], ["C", 0.5, 0.1667, 0.5227], ["C", 0.6667, 0.5, 0.5227], ["C", 0.8333, 0.8333, 0.5227], ["C", 0.6667, 1.0, 0.5227], ["C", 0.8333, 0.3333, 0.5227], ["C", 0.0, 0.6667, 0.5227], ["C", 0.0, 0.1667, 0.5227], ["Si", 0.1667, 0.5, 0.4819], ["Si", 0.3333, 0.8333, 0.4819], ["Si", 0.1667, 1.0, 0.4819], ["Si", 0.3333, 0.3333, 0.4819], ["Si", 0.5, 0.6667, 0.4819], ["Si", 0.5, 0.1667, 0.4819], ["Si", 0.6667, 0.5, 0.4819], ["Si", 0.8333, 0.8333, 0.4819], ["Si", 0.6667, 1.0, 0.4819], ["Si", 0.8333, 0.3333, 0.4819], ["Si", 0.0, 0.6667, 0.4819], ["Si", 0.0, 0.1667, 0.4819], ["C", 0.1667, 0.6667, 0.4683], ["C", 0.3333, 0.0, 0.4683], ["C", 0.1667, 0.1667, 0.4683], ["C", 0.3333, 0.5, 0.4683], ["C", 0.5, 0.8333, 0.4683], ["C", 0.5, 0.3333, 0.4683], ["C", 0.6667, 0.6667, 0.4683], ["C", 0.8333, 0.0, 0.4683], ["C", 0.6667, 0.1667, 0.4683], ["C", 0.8333, 0.5, 0.4683], ["C", 0.0, 0.8333, 0.4683], ["C", 0.0, 0.3333, 0.4683], ["Si", 0.1667, 0.6667, 0.4276], ["Si", 0.3333, 0.0, 0.4276], ["Si", 0.1667, 0.1667, 0.4276], ["Si", 0.3333, 0.5, 0.4276], ["Si", 0.5, 0.8333, 0.4276], ["Si", 0.5, 0.3333, 0.4276], ["Si", 0.6667, 0.6667, 0.4276], ["Si", 0.8333, 0.0, 0.4276], ["Si", 0.6667, 0.1667, 0.4276], ["Si", 0.8333, 0.5, 0.4276], ["Si", 0.0, 0.8333, 0.4276], ["Si", 0.0, 0.3333, 0.4276], ["C", 1.0, 0.5, 0.4142], ["C", 0.1667, 0.8333, 0.4142], ["C", 0.0, 0.0, 0.4142], ["C", 0.1667, 0.3333, 0.4142], ["C", 0.3333, 0.6667, 0.4142], ["C", 0.3333, 0.1667, 0.4142], ["C", 0.5, 0.5, 0.4142], ["C", 0.6667, 0.8333, 0.4142], ["C", 0.5, 1.0, 0.4142], ["C", 0.6667, 0.3333, 0.4142], ["C", 0.8333, 0.6667, 0.4142], ["C", 0.8333, 0.1667, 0.4142], ["Si", 1.0, 0.5, 0.3734], ["Si", 0.1667, 0.8333, 0.3734], ["Si", 0.0, 0.0, 0.3734], ["Si", 0.1667, 0.3333, 0.3734], ["Si", 0.3333, 0.6667, 0.3734], ["Si", 0.3333, 0.1667, 0.3734], ["Si", 0.5, 0.5, 0.3734], ["Si", 0.6667, 0.8333, 0.3734], ["Si", 0.5, 1.0, 0.3734], ["Si", 0.6667, 0.3333, 0.3734], ["Si", 0.8333, 0.6667, 0.3734], ["Si", 0.8333, 0.1667, 0.3734], ["C", 0.1667, 0.6667, 0.3598], ["C", 0.3333, 0.0, 0.3598], ["C", 0.1667, 0.1667, 0.3598], ["C", 0.3333, 0.5, 0.3598], ["C", 0.5, 0.8333, 0.3598], ["C", 0.5, 0.3333, 0.3598], ["C", 0.6667, 0.6667, 0.3598], ["C", 0.8333, 0.0, 0.3598], ["C", 0.6667, 0.1667, 0.3598], ["C", 0.8333, 0.5, 0.3598], ["C", 0.0, 0.8333, 0.3598], ["C", 0.0, 0.3333, 0.3598], ["H", 0.1667, 0.6667, 0.3368], ["H", 0.3333, 0.0, 0.3368], ["H", 0.1667, 0.1667, 0.3368], ["H", 0.3333, 0.5, 0.3368], ["H", 0.5, 0.8333, 0.3368], ["H", 0.5, 0.3333, 0.3368], ["H", 0.6667, 0.6667, 0.3368], ["H", 0.8333, 0.0, 0.3368], ["H", 0.6667, 0.1667, 0.3368], ["H", 0.8333, 0.5, 0.3368], ["H", 0.0, 0.8333, 0.3368], ["H", 0.0, 0.3333, 0.3368], ["Si", 0.997, 0.499, 0.001], ["Si", 0.167, 0.8317, 0.998], ["Si", 0.001, 0.0044, 0.998], ["Si", 0.1658, 0.3352, 0.0009], ["Si", 0.3366, 0.669, 0.0006], ["Si", 0.3377, 0.1695, 0.9984], ["Si", 0.499, 0.4985, 0.9998], ["Si", 0.6649, 0.8344, 0.9987], ["Si", 0.5002, 0.9993, 0.9985], ["Si", 0.6677, 0.3329, 0.0018], ["Si", 0.8311, 0.6687, 0.9987], ["Si", 0.8329, 0.1671, 0.0005], ["C", 0.1661, 0.6656, 0.0135], ["C", 0.3325, 0.9989, 0.0123], ["C", 0.1679, 0.1668, 0.0127], ["C", 0.3339, 0.5008, 0.0142], ["C", 0.5001, 0.8347, 0.0138], ["C", 0.5007, 0.3331, 0.0142], ["C", 0.6649, 0.6674, 0.013], ["C", 0.8329, 0.9992, 0.0129], ["C", 0.6647, 0.1646, 0.014], ["C", 0.8323, 0.5025, 0.0137], ["C", 0.9997, 0.8347, 0.0118], ["C", 0.997, 0.3323, 0.0148], ["Si", 0.167, 0.6669, 0.054], ["Si", 0.3336, 0.0002, 0.0533], ["Si", 0.1673, 0.1666, 0.0535], ["Si", 0.334, 0.5007, 0.0542], ["Si", 0.5005, 0.8341, 0.054], ["Si", 0.5002, 0.3335, 0.0543], ["Si", 0.6667, 0.6673, 0.0536], ["Si", 0.8337, 0.9999, 0.0536], ["Si", 0.6662, 0.166, 0.0542], ["Si", 0.8336, 0.5012, 0.0542], ["Si", 0.0004, 0.8341, 0.0531], ["Si", 0.9997, 0.3333, 0.0545], ["C", 0.1667, 0.5, 0.0677], ["C", 0.3333, 0.8333, 0.0677], ["C", 0.1667, 1.0, 0.0677], ["C", 0.3333, 0.3333, 0.0677], ["C", 0.5, 0.6667, 0.0677], ["C", 0.5, 0.1667, 0.0677], ["C", 0.6667, 0.5, 0.0677], ["C", 0.8333, 0.8333, 0.0677], ["C", 0.6667, 1.0, 0.0677], ["C", 0.8333, 0.3333, 0.0677], ["C", 0.0, 0.6667, 0.0677], ["C", 0.0, 0.1667, 0.0677], ["Si", 0.1667, 0.5, 0.1085], ["Si", 0.3333, 0.8333, 0.1085], ["Si", 0.1667, 1.0, 0.1085], ["Si", 0.3333, 0.3333, 0.1085], ["Si", 0.5, 0.6667, 0.1085], ["Si", 0.5, 0.1667, 0.1085], ["Si", 0.6667, 0.5, 0.1085], ["Si", 0.8333, 0.8333, 0.1085], ["Si", 0.6667, 1.0, 0.1085], ["Si", 0.8333, 0.3333, 0.1085], ["Si", 0.0, 0.6667, 0.1085], ["Si", 0.0, 0.1667, 0.1085], ["C", 0.1667, 0.6667, 0.1221], ["C", 0.3333, 0.0, 0.1221], ["C", 0.1667, 0.1667, 0.1221], ["C", 0.3333, 0.5, 0.1221], ["C", 0.5, 0.8333, 0.1221], ["C", 0.5, 0.3333, 0.1221], ["C", 0.6667, 0.6667, 0.1221], ["C", 0.8333, 0.0, 0.1221], ["C", 0.6667, 0.1667, 0.1221], ["C", 0.8333, 0.5, 0.1221], ["C", 0.0, 0.8333, 0.1221], ["C", 0.0, 0.3333, 0.1221], ["Si", 0.1667, 0.6667, 0.1627], ["Si", 0.3333, 0.0, 0.1627], ["Si", 0.1667, 0.1667, 0.1627], ["Si", 0.3333, 0.5, 0.1627], ["Si", 0.5, 0.8333, 0.1627], ["Si", 0.5, 0.3333, 0.1627], ["Si", 0.6667, 0.6667, 0.1627], ["Si", 0.8333, 0.0, 0.1627], ["Si", 0.6667, 0.1667, 0.1627], ["Si", 0.8333, 0.5, 0.1627], ["Si", 0.0, 0.8333, 0.1627], ["Si", 0.0, 0.3333, 0.1627], ["C", 1.0, 0.5, 0.1762], ["C", 0.1667, 0.8333, 0.1762], ["C", 0.0, 0.0, 0.1762], ["C", 0.1667, 0.3333, 0.1762], ["C", 0.3333, 0.6667, 0.1762], ["C", 0.3333, 0.1667, 0.1762], ["C", 0.5, 0.5, 0.1762], ["C", 0.6667, 0.8333, 0.1762], ["C", 0.5, 1.0, 0.1762], ["C", 0.6667, 0.3333, 0.1762], ["C", 0.8333, 0.6667, 0.1762], ["C", 0.8333, 0.1667, 0.1762], ["Si", 1.0, 0.5, 0.217], ["Si", 0.1667, 0.8333, 0.217], ["Si", 0.0, 0.0, 0.217], ["Si", 0.1667, 0.3333, 0.217], ["Si", 0.3333, 0.6667, 0.217], ["Si", 0.3333, 0.1667, 0.217], ["Si", 0.5, 0.5, 0.217], ["Si", 0.6667, 0.8333, 0.217], ["Si", 0.5, 1.0, 0.217], ["Si", 0.6667, 0.3333, 0.217], ["Si", 0.8333, 0.6667, 0.217], ["Si", 0.8333, 0.1667, 0.217], ["C", 0.1667, 0.6667, 0.2305], ["C", 0.3333, 0.0, 0.2305], ["C", 0.1667, 0.1667, 0.2305], ["C", 0.3333, 0.5, 0.2305], ["C", 0.5, 0.8333, 0.2305], ["C", 0.5, 0.3333, 0.2305], ["C", 0.6667, 0.6667, 0.2305], ["C", 0.8333, 0.0, 0.2305], ["C", 0.6667, 0.1667, 0.2305], ["C", 0.8333, 0.5, 0.2305], ["C", 0.0, 0.8333, 0.2305], ["C", 0.0, 0.3333, 0.2305], ["H", 0.1667, 0.6667, 0.2536], ["H", 0.3333, 0.0, 0.2536], ["H", 0.1667, 0.1667, 0.2536], ["H", 0.3333, 0.5, 0.2536], ["H", 0.5, 0.8333, 0.2536], ["H", 0.5, 0.3333, 0.2536], ["H", 0.6667, 0.6667, 0.2536], ["H", 0.8333, 0.0, 0.2536], ["H", 0.6667, 0.1667, 0.2536], ["H", 0.8333, 0.5, 0.2536], ["H", 0.0, 0.8333, 0.2536], ["H", 0.0, 0.3333, 0.2536], ["O", 0.2512, 0.4293, 0.9159], ["O", 0.3552, 0.5043, 0.6752], ["O", 0.6904, 0.4794, 0.7762], ["Sn", 0.1544, 0.502, 0.7856], ["Si", 0.3679, 0.1028, 0.8864], ["Sn", 0.1528, 0.811, 0.9211], ["O", 0.9515, 0.7074, 0.7975], ["O", 0.6672, 0.6399, 0.6728], ["Sn", 0.4193, 0.8399, 0.762], ["O", 0.0341, 0.5296, 0.6257], ["O", 0.277, 0.7201, 0.7974], ["O", 0.479, 0.3618, 0.8123], ["Si", 0.4351, 0.1481, 0.7524], ["Si", 0.8854, 0.4076, 0.837], ["O", 0.8353, 0.2988, 0.8647], ["O", 0.342, 0.6724, 0.9651], ["O", 0.5508, 0.25, 0.729], ["Sn", 0.256, 0.2621, 0.7885], ["O", 0.7925, 0.1041, 0.7305], ["O", 0.3575, 0.18, 0.9638], ["O", 0.1457, 0.0944, 0.8132], ["O", 0.4131, 0.2602, 0.9029], ["O", 0.5049, 0.7856, 0.6805], ["O", 0.6551, 0.8325, 0.9639], ["Sn", 0.2834, 0.3061, 0.6548], ["O", 0.8124, 0.9928, 0.6727], ["O", 0.9418, 0.67, 0.9143], ["Si", 0.995, 0.9991, 0.9282], ["Si", 0.1514, 0.9851, 0.8367], ["Si", 0.6006, 0.9066, 0.8172], ["O", 0.946, 0.6936, 0.6723], ["O", 0.9841, 0.0002, 0.6268], ["O", 0.017, 0.4229, 0.7036], ["O", 0.2397, 0.9062, 0.8256], ["O", 0.1574, 0.3436, 0.9668], ["O", 0.6708, 0.3231, 0.9134], ["Sn", 0.5387, 0.8711, 0.9358], ["Sn", 0.5301, 0.1886, 0.6519], ["Si", 0.9373, 0.0894, 0.6498], ["O", 0.0756, 0.716, 0.7387], ["O", 0.6704, 0.3283, 0.9663], ["O", 0.9996, 0.0174, 0.9632], ["Sn", 0.0174, 0.6112, 0.7014], ["O", 0.8077, 0.5366, 0.7223], ["Si", 0.6137, 0.3434, 0.7975], ["O", 0.1282, 0.9814, 0.9184], ["O", 0.9865, 0.3567, 0.9181], ["O", 0.9902, 0.8519, 0.8447], ["O", 0.9884, 0.4901, 0.9658], ["O", 0.1989, 0.6521, 0.9139], ["O", 0.0826, 0.1839, 0.6695], ["O", 0.369, 0.977, 0.7461], ["O", 0.1808, 0.3474, 0.6241], ["Sn", 0.4235, 0.6308, 0.7132], ["O", 0.4312, 0.2775, 0.677], ["O", 0.5902, 0.1116, 0.6836], ["O", 0.1101, 0.3078, 0.7649], ["Sn", 0.5171, 0.5624, 0.8238], ["O", 0.5128, 0.1501, 0.8657], ["O", 0.5524, 0.8375, 0.7313], ["O", 0.1345, 0.375, 0.869], ["O", 0.804, 0.6365, 0.6254], ["O", 0.2984, 0.6261, 0.7476], ["Sn", 0.7894, 0.267, 0.9359], ["O", 0.3051, 0.1875, 0.7553], ["Sn", 0.8936, 0.5954, 0.7615], ["O", 0.5052, 0.9955, 0.9632], ["Sn", 0.6272, 0.4315, 0.879], ["Si", 0.2944, 0.7928, 0.8304], ["O", 0.8672, 0.163, 0.6273], ["O", 0.6832, 0.0656, 0.9117], ["O", 0.6669, 0.3252, 0.6237], ["O", 0.347, 0.9598, 0.9035], ["Sn", 0.5201, 0.6646, 0.6497], ["Sn", 0.5986, 0.4244, 0.707], ["O", 0.0142, 0.1366, 0.9092], ["O", 0.7146, 0.4312, 0.6715], ["O", 0.653, 0.8221, 0.6243], ["O", 0.4504, 0.5392, 0.8633], ["Si", 0.8134, 0.6868, 0.929], ["O", 0.4819, 0.4919, 0.6249], ["O", 0.2372, 0.0771, 0.8649], ["O", 0.7307, 0.3392, 0.8189], ["O", 0.6549, 0.5555, 0.9174], ["O", 0.1672, 0.8175, 0.9637], ["O", 0.3392, 0.1766, 0.6267], ["O", 0.8257, 0.1617, 0.9656], ["O", 0.4859, 0.756, 0.9014], ["Sn", 0.6681, 0.1011, 0.8691], ["O", 0.9622, 0.4446, 0.7642], ["O", 0.0186, 0.4217, 0.8186], ["O", 0.4943, 0.4859, 0.9652], ["O", 0.3235, 0.6688, 0.6254], ["O", 0.179, 0.8122, 0.6256], ["Si", 0.8942, 0.6905, 0.8304], ["O", 0.8209, 0.6674, 0.9638], ["Sn", 0.3067, 0.5844, 0.882], ["Sn", 0.9537, 0.2933, 0.7361], ["Si", 0.1768, 0.6708, 0.6402], ["O", 0.2258, 0.6694, 0.8541], ["O", 0.3124, 0.4638, 0.8019], ["Si", 0.785, 0.5992, 0.6595], ["O", 0.5032, 0.5149, 0.7283], ["O", 0.7229, 0.6301, 0.835], ["O", 0.583, 0.971, 0.7871], ["O", 0.1896, 0.6733, 0.6743], ["O", 0.4972, 0.0177, 0.6266], ["O", 0.8418, 0.8496, 0.9213], ["O", 0.7315, 0.0137, 0.8388], ["Si", 0.0907, 0.3057, 0.9003], ["Sn", 0.5158, 0.344, 0.9412], ["O", 0.5189, 0.1859, 0.7834], ["Sn", 0.1642, 0.5083, 0.9453], ["Sn", 0.6605, 0.9865, 0.6977], ["O", 0.919, 0.5691, 0.8474], ["O", 0.4662, 0.8834, 0.8382], ["O", 0.5796, 0.7518, 0.8072]]}, "definitions": "The barrier for holes is the channel's valence edge less the insulator's, and that for electrons is the insulator's conduction edge less the channel's. By our own rule, the glass's valence edge passes over one filled level for every 20 anions, which in oxides usually puts it 0.2 to 0.7 eV under the highest, and with nitrogen can put it further. Its conduction edge passes over up to as many empty levels that are spread over fewer than ten atoms.", "notes_on_the_results": {"why_null": "Most of this design's stacks have no gap, so charge can cross their interfaces and pin the line-up. The mean barriers are left null, as are those of each stack with no gap."}, "run_times": ["r²SCAN and HSE06 on the channel's crystal (8 atoms): 8 s on 16 vCPUs (Intel Xeon).", "melt, quench and vibrations of the glass with PET-MAD, 6 runs (111 atoms): 2,092 to 2,720 s each on 4 vCPUs (AMD EPYC).", "r²SCAN relaxation of the glass in the DFT code, 6 runs (111 atoms): 182 to 500 s each on 16 vCPUs (AMD EPYC, Intel Xeon).", "levels of the glass in the DFT code, once with HSE06 and twice with dielectric-dependent PBE0, 6 runs (111 atoms): 338 to 710 s each on 16 vCPUs (AMD EPYC, Intel Xeon).", "melt and quench of the insulator on the channel with PET-MAD, 10 runs (285 atoms): 977 to 1,738 s each on 16 vCPUs (AMD EPYC, Intel Xeon).", "r²SCAN relaxation of the stack in the DFT code, 10 runs (381 atoms): 234 to 699 s each on 16 vCPUs (Intel Xeon)."]}